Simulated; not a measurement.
{"formula": "C20H16CoN6O10", "space_group": "P-1", "property": "effective masses", "method": {"name": "r²SCAN+rVV10 without spin–orbit coupling or phonons, as the bare bands' conductivity masses, averaged over each edge's carriers at 300 K", "program": "The DFT code and BoltzTraP2 26.3.1"}, "notes": ["A carrier's mass is the harmonic mean over directions.", "The distance to the next band is the least at one k-point, among the states within 0.1 eV of the edge.", "A density-of-states mass is that of one band with both spins which would hold as many carriers.", "The moments are held in their order, which a real crystal may have lost at 300 K. Another order, even of nearly the same energy, can halve or double a heavy mass.", "Values are capped at 50 mₑ. A heavier mass is only rough, and the interpolation's noise can make it far too light.", "Coordinates of k are in the reciprocal axes of the conventional cell.", "The remaining notes are on the crystal's structure and ground state.", "Without a U, the gap in r²SCAN+rVV10 of a compound with moments on an open d shell can be several times too narrow.", "r²SCAN+rVV10 can choose the wrong magnetic order, or give one to a crystal that really has none."], "caution": "Some of these results are doubtful; see the notes after them.", "values": {"electron_mass_mₑ": 36, "electron_masses_by_direction_mₑ": {"at 12° from [1−10]": 18, "at 16° from the normal to the ab plane": "over 50", "at 22° from [110]": "over 50"}, "electron_density_of_states_mass_mₑ": 10, "effective_density_of_conduction_states_at_300_K_per_cm3": 7.9e+20, "conduction_bottom_at": "near k = (0.24, 0.31, −0.38)", "distance_to_the_next_conduction_band_of_its_spin_eV": 0.07, "distance_to_the_conduction_bottom_of_the_other_spin_eV": 0.14, "hole_mass_mₑ": "over 50", "hole_masses_by_direction_mₑ": {"at 15° from [1−1−1]": "over 50", "at 12° from [1−11]": "over 50", "at 19° from [110]": "over 50"}, "hole_density_of_states_mass_mₑ": 11, "effective_density_of_valence_states_at_300_K_per_cm3": 9e+20, "valence_top_at": "zone-boundary point k = (0.5, 0, 0)", "distance_to_the_next_valence_band_of_its_spin_eV": 0.13, "distance_to_the_valence_top_of_the_other_spin_eV": 0.58}, "structure": {"cell": {"a": 6.735, "b": 8.349, "c": 9.227, "alpha": 83.38, "beta": 85.76, "gamma": 71.95}, "sites": [["Co", "1a", 0, 0, 0], ["C", "2i", 0.1707, 0.6353, 0.0169], ["C", "2i", 0.1802, 0.3123, 0.537], ["C", "2i", 0.191, 0.2945, 0.3887], ["C", "2i", 0.2032, 0.1713, 0.6369], ["C", "2i", 0.2303, 0.0157, 0.5844], ["C", "2i", 0.237, 0.6864, 0.8698], ["C", "2i", 0.2401, 0.0088, 0.4332], ["C", "2i", 0.2501, 0.8639, 0.6833], ["C", "2i", 0.3443, 0.5914, 0.7594], ["C", "2i", 0.4653, 0.4101, 0.7574], ["O", "2i", 0.0637, 0.7459, 0.0933], ["O", "2i", 0.2227, 0.4753, 0.0634], ["O", "2i", 0.2687, 0.0107, 0.0782], ["O", "2i", 0.4474, 0.3131, 0.8721], ["O", "2i", 0.4221, 0.6332, 0.3526], ["N", "2i", 0.1813, 0.8552, 0.8226], ["N", "2i", 0.2234, 0.1443, 0.3377], ["N", "2i", 0.3469, 0.7062, 0.6428], ["H", "2i", 0.158, 0.4357, 0.5728], ["H", "2i", 0.1778, 0.4016, 0.3075], ["H", "2i", 0.2014, 0.1812, 0.7527], ["H", "2i", 0.2624, 0.8903, 0.3867], ["H", "2i", 0.254, 0.0744, 0.1657], ["H", "2i", 0.3163, 0.4005, 0.983], ["H", "2i", 0.378, 0.9021, 0.0971], ["H", "2i", 0.4082, 0.6741, 0.5409]], "relaxed_in": "r²SCAN+rVV10", "starting_structure": "a measured one from the Crystallography Open Database"}, "ground_state": {"method": "r²SCAN+rVV10", "program": "dft", "energy_above_hull_meV_per_atom": 165, "magnetic_order": "ferromagnetic", "kind_of_order_is_decided_in_this_method": false}, "notes_on_the_results": {"notes": ["Electrons, whose edge lies at a point near k = (0.24, 0.31, −0.38): 18.4 mₑ at 12° from [1−10], 52 at 16° from the normal to the ab plane and 96 at 22° from [110], with a harmonic mean of 35.7. Their density-of-states mass, that of one band with both spins which would hold as many carriers as all their valleys do, is 10.0 mₑ. At the edge's own wavevector, the next band of its spin lies 0.27 eV higher. Among the states within 0.1 eV of the edge, that vertical distance falls to about 0.07 eV. The other spin's edge lies about 0.14 eV higher.", "Holes, whose edge lies at the zone-boundary point k = (0.5, 0, 0): 59 mₑ at 15° from [1−1−1], 77 at 12° from [1−11] and 1000 at 19° from [110], with a harmonic mean of 97. Their density-of-states mass, that of one band with both spins which would hold as many carriers as all their valleys do, is 10.9 mₑ. At the edge's own wavevector, the next band of its spin lies 0.17 eV lower. Among the states within 0.1 eV of the edge, that vertical distance falls to about 0.13 eV. The other spin's edge lies about 0.58 eV lower.", "HSE06 puts the conduction bottom at zone-boundary point k = (0.5, 0.5, 0.5), so the electrons' masses may differ from these.", "HSE06 puts the valence top at zone-boundary point k = (0, 0, 0.5), so the holes' masses may differ from these.", "The gap of these bands, 1.95 eV, is well under HSE06's, 3.88, but HSE06 can overstate the gaps of such compounds, so either may be the nearer.", "The remaining notes are on the crystal's structure and ground state.", "Its volume ends 8% smaller than in the measured structure from which it began. The calculation leaves out thermal and zero-point expansion.", "The magnetic order is undecided, since the lowest states are too close to rank with confidence."], "on_the_method": {"known_error": "We have no test on magnets or on crystals of molecules or on bands as narrow as its electrons' and holes', whose masses depend strongly on the functional, and whose real carriers often hop as small polarons."}}, "run_times": {"this_property": ["r²SCAN+rVV10 single point with band energies, 5 runs (53 atoms, 80 k-points, spin-polarised): from 40 s (bands at 1 k-point) to 2.3 min (bands at 320 k-points) on 16 vCPUs, summing to 7.0 min.", "BoltzTraP2, band interpolation and Boltzmann transport (53 atoms, 10 bands, 88 irreducible k-points): 4 s on 4 vCPUs (Intel Xeon).", "Together these used 1.9 vCPU-hours."]}}